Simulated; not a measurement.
{"formula": "CuCoF5", "space_group": "C2/c", "property": "altermagnetism and spin splitting", "method": {"name": "r²SCAN+U (U = 3 eV on Cu and 2.3 eV on Co)", "program": "dft", "known_error": "Its classing of a given order agreed with a second analysis for all 137 antiferromagnets in our tests, and r²SCAN overstated the largest splitting by 40% in the one metal that we set against photoemission (Yang et al., arXiv:2405.12575)."}, "notes": ["The remaining notes are on the crystal's structure and ground state.", "In our tests on five chlorides and bromides, the gap in r²SCAN with a U was up to 1.5 eV too narrow. We have tested no fluoride, whose gap may be several eV too narrow.", "r²SCAN+U can choose the wrong magnetic order, or give one to a crystal that really has none.", "Where Cu is beyond divalent, the gap and the moments can be false: r²SCAN with a U gave both to LaCuO₃, whose films are paramagnetic metals (Wang et al., arXiv:2504.07369, 2025)."], "structure": {"cell": {"a": 6.932, "b": 7.353, "c": 7.446, "beta": 113.34}, "sites": [["Cu", "4a", 0, 0, 0], ["Co", "4b", 0, 0.5, 0], ["F", "4e", 0, 0.4455, 0.25], ["F", "8f", 0.0261, 0.2525, 0.9658], ["F", "8f", 0.1962, 0.0324, 0.3829]], "relaxed_in": "r²SCAN+U (U = 3 eV on Cu and 2.3 eV on Co)", "starting_structure": "a guess, made by putting other elements into another crystal's structure, and relaxing or resizing it with learned potentials"}, "values": {"is_altermagnet": true, "largest_spin_moment_within_a_sphere_μB": 3.11, "wave_type": "d", "mean_splitting_in_the_top_1_eV_of_filled_states_eV": 0.018, "mean_splitting_in_the_bottom_1_eV_of_empty_states_eV": 0.012, "largest_splitting_in_those_filled_states_eV": 0.11, "is_clearly_below_other_sorts_of_order": true, "best_other_order_less_best_altermagnet_meV_per_magnetic_atom": 8.0}, "ground_state": {"method": "r²SCAN+U", "program": "dft", "energy_above_hull_meV_per_atom": 22, "magnetic_order": "antiferromagnetic"}, "notes_on_the_results": {"notes": ["In the calculated order, spins are opposed in all of the Co–Cu pairs at 3.47 Å and in all at 3.68 Å. The real crystal's pattern can be another.", "It is an altermagnet, of d-wave type. No translation or inversion takes one spin's atoms to the other's, but a twofold rotation does. So the two spins' bands are split, with a sign that changes across two surfaces through Γ. Of the orders that were searched, the best that isn't an altermagnet lies 8 meV per Cu or Co atom higher. That compares the best order of each sort on the structure and k-points of the search's rougher runs, and so leaves out what each gains by relaxing. An order that alternates from cell to cell is no altermagnet. For each of the 5 distinct ways to double the cell, the one that is most like this order was also run, with no atom moved from this order's own relaxed structure. The lowest of those, which alternates across the (001) planes, lies 16 meV per Cu or Co atom higher. The energy that is given for the best other order counts the lowest of the doubled cells too.", "The splittings leave out spin–orbit coupling, and are between each band and the same band of the other spin at its k-point. A mean splitting is over a mesh of 1,009 k-points that is skewed to keep off the planes where symmetry allows no splitting. The largest splitting found in the top 1 eV of the filled states is 0.11 eV, between −0.36 and −0.25 eV from the valence top, at the zone-boundary point k = (0.5, 0.5, 0). Bands are paired in order of energy, which understates a splitting where they cross. Here k is in the reciprocal axes of the conventional cell."]}, "run_times": {"this_property": ["r²SCAN+U single point with band energies, 2 runs (14 atoms, 243 k-points, bands at 252 k-points, spin-polarised): 29 to 34 s each on 16 vCPUs (AMD EPYC).", "r²SCAN+U single point, 6 runs (spin-polarised): from 16 s (14 atoms, 128 k-points) to 46 s (28 atoms, 64 k-points) on 16 vCPUs (AMD EPYC), summing to 3.2 min.", "Together these used 68 vCPU-minutes."]}}